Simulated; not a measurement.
{"formula": "CsTaV2O8", "space_group": "P2_1/m", "property": "refractive index and optical absorption", "method": {"name": "r²SCAN by independent particles, moved to HSE06's gap, without excitons, local fields, phonons or spin–orbit coupling", "program": "dft", "known_error": "In our tests on 54 crystals with direct gaps over 1.2 eV, it missed the refractive index measured below the gap by 3% on average, while Abbe numbers were about a quarter too high, and absorption near the edge was often only half the measured."}, "notes": ["The onsets share the error of HSE06's gap. In our tests on 35 oxides of early transition metals to which it gave over 4 eV, HSE06's gap was always wider than the measured one, mostly an edge of absorption, by 1.0 eV on average.", "Coordinates of k are in the reciprocal axes of the conventional cell.", "The remaining notes are on the crystal's structure and ground state.", "In a chromate or an alkali metal's vanadate, the gap in r²SCAN can be too wide, as four were by 15 to 23% in our tests."], "structure": {"cell": {"a": 9.092, "b": 5.637, "c": 16.68, "beta": 105.85}, "sites": [["Cs", "2e", 0.0072, 0.25, 0.1092], ["Cs", "2e", 0.4666, 0.25, 0.3813], ["Ta", "2e", 0.5759, 0.25, 0.153], ["Ta", "2e", 0.9095, 0.25, 0.3487], ["V", "2e", 0.2084, 0.25, 0.5406], ["V", "2e", 0.292, 0.25, 0.9453], ["V", "2e", 0.6594, 0.25, 0.8387], ["V", "2e", 0.8921, 0.25, 0.7057], ["O", "2e", 0.1125, 0.25, 0.4364], ["O", "2e", 0.1185, 0.25, 0.9533], ["O", "2e", 0.3905, 0.25, 0.5494], ["O", "2e", 0.4188, 0.25, 0.0424], ["O", "2e", 0.7304, 0.25, 0.9378], ["O", "2e", 0.7216, 0.25, 0.2608], ["O", "2e", 0.7541, 0.25, 0.6219], ["O", "2e", 0.8168, 0.25, 0.7937], ["O", "4f", -0.0006, 0.0055, 0.2895], ["O", "4f", 0.1639, 0.5039, 0.5894], ["O", "4f", 0.3142, 0.5018, 0.888], ["O", "4f", 0.448, 0.0057, 0.1911]], "relaxed_in": "r²SCAN", "starting_structure": "a calculated one from the Materials Project"}, "values": {"refractive_index_at_long_wavelengths": 1.96, "electronic_permittivity": 3.83, "refractive_index_at_589_nm": 2.02, "refractive_index_at_589_nm_by_polarisation": {"at 28° from c": 2.0, "along b": 2.01, "at 44° from a": 2.04}, "birefringence_at_long_wavelengths": 0.045, "birefringence_at_589_nm": 0.046, "abbe_number": 21, "onset_of_direct_absorption_at_1_per_μm_eV": 4.35, "onset_above_band_gap_eV": 0.13, "onset_of_direct_absorption_at_10_per_μm_eV": 4.65, "direct_absorption_at_589_nm_per_μm": 0, "efficiency_of_an_ideal_solar_cell_0.5_μm_thick_by_direct_absorption_percent": 0.0}, "ground_state": {"method": "r²SCAN", "program": "dft", "energy_above_hull_meV_per_atom": 5, "magnetic_order": "none"}, "notes_on_the_results": {"notes": ["Every transition is moved up by 1.11 eV, which makes the least direct gap 4.27 eV, as in HSE06. The band gap in HSE06 is 4.22 eV, and without phonons nothing is absorbed between the two.", "The transition across r²SCAN's least direct gap, at a point near k = (0.46, 0.46, 0.18), is weak: its Kane energy 2|p|²/m is 0.02 eV, as a mean over polarisations. Several states lie at each end, and the Kane energy is summed over those at one end. The first transition at that point whose mean Kane energy is 1 eV or more lies 0.43 eV higher.", "Some polarisation reaches 1 per μm at 4.33 eV, and at 4.47 eV all of them do, a spread of 0.14 eV. The first polarisation lies along b and the last at 20° from c, 90° apart.", "Up to 11 eV, the mean ε₂, smoothed by 0.1 eV, has a peak of 5.1 at 6.4 eV.", "The remaining notes are on the crystal's structure and ground state.", "The crystal lies 5 meV per atom above another structure of this formula, one from Alexandria in space group P-3m1."]}, "run_times": {"this_property": ["HSE06 single point with band energies (48 atoms, 8 k-points, bands at 6 k-points): 54 s on 32 vCPUs (Intel Xeon).", "r²SCAN single point with independent-particle optics (48 atoms, 18 k-points, 416 bands, k·p interpolation between the k-points): 87 s on 16 vCPUs (AMD EPYC).", "r²SCAN single point with independent-particle optics (48 atoms, 18 k-points, 1 k-point for the optics, 141 empty bands): 40 s on 16 vCPUs (AMD EPYC).", "Together these used 63 vCPU-minutes."]}}